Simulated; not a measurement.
{"formula": "V2P2O7", "space_group": "C2/m", "property": "orbital make-up of the electronic states", "method": {"name": "r²SCAN+U (U = 1 eV on V), with Löwdin's projections of the states", "program": "our DFT code", "known_error": "In our tests on eleven compounds of Cr to Ni, VASP's U, which acts on other orbitals than our DFT code's, gave the d states 1 to 9 points more of the valence edge, in one made the lowest empty state another band's, and moved the d states' centre up by up to 0.4 eV and the anion's p down by up to 0.6 in the five where those were compared, while another choice of orbitals often changes a share by 10 to 60% of itself."}, "notes": ["Our DFT code projects the states on free atoms' orbitals, made orthogonal by Löwdin's method, and our own script averages over energy, so counts and shares are approximate.", "A shell's centre is the mean energy of the middle 80% of its filled states, over all its element's atoms, and its marks are the means around their 10% and 90% points. Its count includes its share of the bonds, so a formally empty shell has one too.", "What a shell has below the lowest energy that is counted, as in the 2s bands of N, O and F, is left out, so its count can be short.", "Energies are from the valence-band top, and states are counted down to −12 eV. A shell may have gaps between its marks, so its centre is a mean and needn't be a level. Weight in a distant band can pull a mark far out, and the centre too.", "The U lowers the filled states of the shell that it acts on and raises the empty ones, so these figures depend on its size.", "The shares of the highest filled and the lowest empty state are means over any states that are degenerate with them. Those within 0.3 eV can differ, since a flatter band nearby can outweigh that state.", "The rest of the states lies in shells that aren't named, such as most elements' outer s, or in no orbital, as between the atoms. At the lowest empty state it is so large that the named shells are a poor description. Most metals' empty p shells aren't projected on, so their neighbours' counts and shares take in part of that weight.", "The remaining notes are on the crystal's structure and ground state.", "In our tests on oxides, the gap in r²SCAN with a U missed measured ones by 0.5 eV on average, and was about as often too wide as too narrow.", "r²SCAN+U can choose the wrong magnetic order, or give one to a crystal that really has none."], "caution": "The crystal's structure or ground state is in some doubt; see the notes after the results.", "values": {"filled_shells": {"V 3d": {"electrons_per_atom": 3.4, "centre_eV": -0.72, "lower_mark_eV": -5.8, "upper_mark_eV": 0.0}, "P 3p": {"electrons_per_atom": 0.9, "centre_eV": -7.98, "lower_mark_eV": -9.5, "upper_mark_eV": -5.3}, "O 2p": {"electrons_per_atom": 4.9, "centre_eV": -5.77, "lower_mark_eV": -8.9, "upper_mark_eV": -3.6}}, "shares_within_0.3_eV_of_the_valence_band_top_percent": {"V 3d": 91, "O 2p": 7, "P 3p": 1, "the rest": 2}, "shares_within_0.3_eV_of_the_conduction_band_bottom_percent": {"V 3d": 76, "P 3p": 4, "O 2p": 4, "the rest": 17}, "shares_of_the_highest_filled_state_percent": {"V 3d": 88, "O 2p": 11, "the rest": 1}, "shares_of_the_lowest_empty_state_percent": {"V 3d": 14, "P 3p": 3, "O 2p": 1, "the rest": 83}}, "structure": {"cell": {"a": 6.56, "b": 8.458, "c": 4.532, "beta": 100.98}, "sites": [["V", "4g", 0, 0.3149, 0], ["P", "4i", 0.2193, 0, 0.4102], ["O", "2c", 0, 0, 0.5], ["O", "4i", 0.3698, 0, 0.711], ["O", "8j", 0.2316, 0.1503, 0.229]], "relaxed_in": "r²SCAN+U (U = 1 eV on V)", "starting_structure": "a calculated one from the Alexandria database"}, "ground_state": {"method": "r²SCAN+U", "program": "our DFT code", "energy_above_hull_meV_per_atom": 23, "magnetic_order": "antiferromagnetic"}, "notes_on_the_results": {"notes": ["The remaining notes are on the crystal's structure and ground state.", "Another structure of this formula, one from the Materials Project in space group P2_1/c, lies 7 meV per atom below the crystal."]}, "run_times": {"this_property": ["Our DFT code, r²SCAN+U single point with density of states (22 atoms, 75 k-points, 847-point k-mesh for the density of states, spin-polarised): 49 s on 16 vCPUs (AMD EPYC)."]}}